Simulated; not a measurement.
{"formula": "LuHBr", "space_group": "R-3m", "property": "relaxed structure and formation energy", "method": {"name": "r²SCAN+rVV10", "program": "dft", "known_error": "On layered crystals in our tests, it missed measured formation enthalpies by 0.08 eV per atom and volumes by 1.9% on average. Its competing phases and elements may have used any of our builds. Put on one zero, their energies agreed within 0.13 meV per atom in nine of ten, but about one magnetic run in fifty ended in another state."}, "notes": ["The hull is built from a list of measured and predicted phases of these elements, in the same method. Most of those were relaxed by a learned potential and then loosely by DFT, which in a few left the potential's cell as it was.", "The states at the Fermi level are averaged over about 0.1 eV.", "The formation energy leaves out zero-point energy, which matters with so much hydrogen.", "The formation energy is relative to hcp Lu (ferromagnetic in r²SCAN+rVV10, unlike the real metal; the moments lower that metal by about 25 meV per Lu atom), H₂ molecules and solid Br₂.", "Our list of phases has no other structure of this formula, so none was compared."], "structure": {"cell": {"a": 3.684, "c": 28.407}, "sites": [["Lu", "6c", 0, 0, 0.1214], ["H", "6c", 0, 0, 0.1958], ["Br", "6c", 0, 0, 0.3899]], "relaxed_in": "r²SCAN+rVV10", "before_relaxation": {"source": "a calculated one, made by putting other elements into a structure from the Materials Project or the Crystallography Open Database and relaxing it with the learned potential PET-OMat", "space_group": "R-3m", "cell": {"a": 3.71, "c": 31.768}, "sites": [["Lu", "6c", 0, 0, 0.1257], ["H", "6c", 0, 0, 0.1929], ["Br", "6c", 0, 0, 0.4001]]}}, "values": {"formation_energy_eV_per_atom": -1.361, "energy_above_hull_meV_per_atom": 0, "cohesive_energy_eV_per_atom": 4.16, "band_gap_eV": 0.0, "states_at_fermi_level_per_eV_per_atom": 0.12, "unenhanced_sommerfeld_coefficient_mJ_per_K2_per_mol_of_atoms": 0.29, "density_g_per_cm3": 7.64, "volume_Å3_per_atom": 18.55, "magnetic_order": "none", "dimensions_of_bonding": 2, "is_polar": false, "nearest_neighbours_Å": {"Lu–H": 2.11, "Lu–Br": 2.81}, "neighbours": {"Lu": "4 H (1 at 2.11 and 3 at 2.18 Å) and 3 Br at 2.81 Å", "H": "4 Lu (1 at 2.11 and 3 at 2.18 Å)", "Br": "3 Lu at 2.81 Å"}, "shortest_distances_of_other_pairs_Å": {"Lu–Lu": 3.34}, "lowest_mixture_of_other_formulas": [{"formula": "LuH2", "space_group": "Fm-3m", "share_of_atoms": 0.5, "formation_energy_eV_per_atom": -0.786, "structure_is_from": "the Materials Project"}, {"formula": "LuBr3", "space_group": "C2/m", "share_of_atoms": 0.444, "formation_energy_eV_per_atom": -2.062, "structure_is_by_analogy": true}, {"formula": "Lu", "share_of_atoms": 0.056}], "energy_above_that_mixture_meV_per_atom": -52}, "notes_on_the_results": {"notes": ["DFT reaches this structure both by itself and after a learned potential has taken the relaxation's first steps. No distortion of lower symmetry was looked for, except any that an order of spins or orbitals brings, so the crystal may be unstable against one.", "Through its 4 H and 3 Br, Lu shares edges with 9 Lu.", "The strongest bonds, judged by their lengths, form layers, and the shortest contact between those is Br–Br at 3.86 Å.", "No lower state came from starting with parallel spins.", "It has no gap, as the valence and conduction bands overlap, by at least 0.47 eV."]}, "run_times": {"relaxation_and_ground_state": ["r²SCAN+rVV10 single point, 5 runs (6 atoms): from 7 s (100 k-points, spin-polarised) to 10 s (432 k-points, spin-polarised, light settings) on 4 vCPUs (Intel Xeon), summing to 41 s.", "r²SCAN+rVV10 relaxation, 2 runs (6 atoms): 7 s (784 k-points, 6 steps) and 10 s (432 k-points, 7 steps) on 16 vCPUs (Intel Xeon).", "r²SCAN+rVV10 relaxation, 2 runs (6 atoms): 9 s (169 k-points, 5 steps) and 10 s (128 k-points, 6 steps) on 4 vCPUs (Intel Xeon).", "r²SCAN+rVV10 single point with band energies, 2 runs (6 atoms, 432 k-points): 6 s (bands at 267 k-points) and 12 s (bands at 713 k-points) on 16 vCPUs (Intel Xeon).", "r²SCAN+rVV10 single point with band energies (6 atoms, 432 k-points, bands at 19 k-points): 10 s on 4 vCPUs (Intel Xeon).", "Together these used 14 vCPU-minutes."]}}